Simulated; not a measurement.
{"formula": "Cu2ZnSi", "space_group": "R-3m", "property": "band gap", "method": {"name": "HSE06, without phonons or spin–orbit coupling", "program": "dft", "known_error": "In our tests HSE06 closed several narrow gaps, of up to 0.3 eV, and an optical one of 0.75 eV. A zero can also be false where the real crystal has a lower symmetry."}, "values": {"band_gap_eV": 0.0}, "structure": {"cell": {"a": 2.664, "c": 24.227}, "sites": [["Cu", "6c", 0, 0, 0.247], ["Zn", "3a", 0, 0, 0], ["Si", "3b", 0, 0, 0.5]], "relaxed_in": "r²SCAN", "starting_structure": "a calculated one from the Alexandria database"}, "ground_state": {"method": "r²SCAN", "program": "dft", "energy_above_hull_meV_per_atom": 124, "band_gap_eV": 0.0, "magnetic_order": "none"}, "run_times": {"this_property": ["HSE06 single point with band energies (4 atoms, 432 k-points, bands at 9 k-points): 16 s on 16 vCPUs (AMD EPYC)."]}}